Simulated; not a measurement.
{"formula": "ZnGa2Se4", "space_group": "I-4", "property": "the band gap in LAK, TASK, mTASK or HLE17, semilocal stand-ins for a hybrid", "method": {"name": "a meta-GGA made for gaps, starting from the crystal as relaxed in r²SCAN", "program": "VASP 6.6.1", "settings": {"functional": "HLE17"}, "run_in": "HLE17", "in_general": "Each meta-GGA is self-consistent on the ground state's structure and magnetic order, without spin–orbit coupling. Against measured gaps, our mean signed errors for s–p semiconductors and for insulators over 4.5 eV were: TASK +0.1 and −0.5 eV, mTASK +0.4 and +0.5, LAK −0.2 and −2.4, HLE17 −0.3 and −1.7, and r²SCAN −0.6 and −2.5. All were low for oxides with empty d shells, and TASK averaged −0.7 in oxides and fluorides. VASP gives the levels, and our own scripts find the band edges. Any check in GPAW calls Libxc through a wrapper of our own for LAK and HLE17, and makes some of its PAW files afresh.", "caveats": ["HLE17's authors scaled its exchange and correlation empirically, partly to match semiconductors' measured band gaps, and this crystal may have been among those used."]}, "structure": {"cell": {"a": 5.569, "c": 10.929}, "sites": [["Zn", "2a", 0, 0, 0], ["Ga", "2b", 0, 0, 0.5], ["Ga", "2c", 0, 0.5, 0.25], ["Se", "8g", 0.2362, 0.257, 0.6322]], "relaxed_in": "r²SCAN", "starting_structure": "a calculated one from the Materials Project"}, "values": {"band_gap_in_HLE17_in_eV": 2.09, "excess_of_the_least_direct_gap_over_the_band_gap_in_HLE17_in_eV": 0}, "notes_on_the_results": {"notes": ["Band gap in HLE17, by VASP, on the structure that r²SCAN gave: 2.09 eV, direct, at Γ.", "Band gap in r²SCAN itself, by our DFT code in the ground state: 2.04 eV, direct, at Γ."]}, "run_times": {"this_calculation": ["VASP, HLE17 ground state and band-edge search (7 atoms, 4×4×4 k-mesh): 1.9 min on 16 vCPUs (AMD EPYC)."]}}